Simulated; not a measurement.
{"material": "amorphous Ge₄₆As₁₁Se₃₁S₁₂", "nominal_atomic_percent": {"As": 11.0, "Ge": 46.0, "S": 12.0, "Se": 31.0}, "how_its_cells_were_made": "A learned potential (a NEP) cooled 6 melts of about 100 atoms (starting temperature 1200 K) at 0.7 K/ps, under 0.3 GPa, and another, PET-MAD, annealed them. VASP, in r²SCAN+rVV10 without spin, then relaxed each glass's atoms and volume at 0 K. The melts were cooled under a load, which was chosen to bring six trial glasses near their measured densities. So fast a quench leaves more disorder than a real glass has, and the composition may really crystallise or unmix.", "cell": "Number 6 of 6. One cell's values scatter about the glass's.", "atoms_in_the_cell": {"As": 12, "Ge": 47, "S": 12, "Se": 32}, "structure": {"method": "A learned potential's quench, last relaxed in r²SCAN+rVV10 by our DFT code.", "cubic_cell_side_angstrom": 13.913, "positions_angstrom": {"As": [[6.7, 4.61, 1.59], [2.94, 4.0, 1.44], [13.73, 4.91, 13.47], [11.4, 7.17, 1.67], [1.44, 8.53, 0.25], [11.03, 7.77, 13.2], [0.64, 10.01, 4.29], [0.35, 12.07, 2.99], [6.88, 6.68, 3.06], [1.23, 6.07, 11.84], [0.59, 13.04, 10.85], [8.86, 5.83, 4.3]], "Ge": [[12.18, 3.44, 9.71], [7.05, 1.79, 13.9], [10.03, 3.7, 13.35], [13.68, 10.76, 11.08], [9.37, 8.34, 5.79], [11.2, 9.47, 2.53], [0.22, 13.49, 8.52], [0.1, 10.51, 13.56], [2.74, 7.31, 6.81], [7.5, 5.11, 6.24], [13.33, 13.41, 4.86], [2.13, 9.1, 2.55], [2.66, 11.58, 9.56], [0.58, 7.64, 9.32], [4.12, 8.43, 10.24], [10.38, 1.17, 5.58], [8.01, 5.04, 13.45], [10.99, 4.88, 6.31], [10.06, 1.54, 12.03], [10.71, 11.53, 8.98], [8.87, 6.29, 9.02], [11.57, 5.46, 12.55], [1.67, 4.03, 10.44], [12.52, 11.32, 1.44], [6.05, 11.23, 2.56], [8.64, 3.81, 2.87], [5.21, 12.75, 0.37], [1.47, 5.64, 2.65], [4.59, 8.99, 6.17], [11.39, 13.21, 12.33], [1.86, 1.19, 7.69], [6.59, 1.23, 5.54], [3.16, 5.22, 13.19], [7.82, 8.37, 1.51], [7.61, 12.81, 12.2], [2.57, 12.8, 1.93], [13.8, 6.82, 1.14], [2.41, 4.96, 6.0], [12.0, 11.95, 6.49], [2.78, 1.21, 12.89], [2.73, 10.77, 5.48], [8.28, 11.88, 6.12], [3.39, 13.19, 5.6], [2.45, 3.57, 8.09], [8.61, 7.41, 13.33], [5.69, 3.45, 6.27], [5.85, 6.7, 11.22]], "S": [[7.51, 8.26, 11.6], [3.63, 10.82, 2.98], [11.69, 5.54, 10.31], [4.83, 6.65, 13.37], [12.22, 0.2, 7.6], [5.91, 9.42, 1.11], [4.81, 1.21, 0.3], [10.16, 12.68, 5.06], [2.9, 6.77, 9.09], [9.1, 10.12, 2.12], [1.62, 9.53, 10.53], [10.43, 2.1, 9.86]], "Se": [[4.85, 3.52, 8.49], [11.3, 13.26, 0.88], [3.98, 0.06, 7.79], [7.48, 13.8, 7.31], [3.67, 3.33, 11.67], [5.43, 12.08, 11.88], [13.89, 2.4, 10.98], [6.76, 10.46, 5.0], [3.24, 7.14, 3.3], [7.76, 13.32, 0.63], [10.7, 3.38, 1.7], [11.92, 9.6, 9.95], [7.04, 4.54, 11.36], [12.86, 3.71, 7.5], [4.86, 9.9, 8.41], [11.53, 9.2, 4.86], [0.49, 4.66, 4.58], [5.08, 0.09, 4.08], [1.5, 0.87, 5.24], [7.65, 1.19, 11.43], [8.9, 10.24, 7.77], [1.09, 11.41, 7.58], [6.83, 6.96, 7.5], [9.52, 11.58, 11.61], [9.02, 3.97, 7.74], [8.33, 1.52, 3.8], [1.47, 2.22, 0.83], [0.43, 7.87, 6.85], [2.04, 11.97, 13.6], [12.15, 1.26, 3.85], [4.01, 3.77, 4.66], [10.82, 7.14, 7.46]]}}, "density": {"method": "The volume that VASP's r²SCAN+rVV10 gave after the learned potential's quench.", "known_error": "It was about 4% under the measured density in 32 chalcogenide glasses and films.", "g_per_cm3": 4.45}, "thermal_conductivity": {"method": "Calculated by the harmonic theory of Allen and Feldman, in r²SCAN+rVV10 without spin, by our plane-wave PAW DFT code. That relaxed the cell's atoms again at its volume, to 0.003 eV/Å, and found its force constants by perturbation theory, at 300 eV and Γ. They were interpolated to 4×4×4 wavevectors, with the long-ranged forces of the Born charges. A mode's diffusivity sums its couplings to the others by the heat flux, and we gave that sum's delta function a Gaussian's standard deviation of 0.46 meV, which is four spacings of the lower half of the modes. The modes have Bose–Einstein statistics, and the structure is frozen at every temperature. Anharmonicity, the long free paths of sound waves, any electrons' heat and a film's interfaces are left out.", "known_error": "It usually reads low, and it failed its check on changes. For about 35 chalcogenide glasses and films at room temperature, it gave a median of about 0.75 of the measured value, and 0.6 to 1.15 for eight in ten. Most bulk selenides read about 0.7, as did Ge₂Sb₂Te₅, the best-measured film, while one laboratory's films and two Te-rich glasses mostly read high. It followed the changes among bulk Ge–Ga–Se glasses, but among like tellurides it did worse than assuming none. Other temperatures are unchecked, and many such glasses soften or crystallise below 600 K.", "at_300_k_w_per_m_k": 0.205, "along_x_y_and_z_at_300_k_w_per_m_k": [0.212, 0.2, 0.201], "by_temperature_w_per_m_k": {"100 K": 0.177, "150 K": 0.192, "200 K": 0.199, "250 K": 0.203, "300 K": 0.205, "400 K": 0.207, "500 K": 0.208, "600 K": 0.208}}, "dielectric_response": {"method": "Perturbation theory in r²SCAN+rVV10 by our DFT code, on one shifted k-point, with the ions' part from the harmonic modes at Γ. One soft mode can dominate that part in a cell.", "known_error": "These weren't checked against measurements, and defect levels in a quenched cell's gap can inflate them. In 99 chalcogenide cells the electronic constant was a median 6% above that of a method in VASP, and the static one 9%. In this cell, the program warned that the k-points may be too few for this response.", "electronic_dielectric_constant": 10.9, "static_dielectric_constant": 19.4, "mean_born_charges_e": {"As": -0.52, "Ge": 2.03, "S": -2.39, "Se": -1.89}}, "run_times": ["r²SCAN+rVV10 relaxation, perturbation theory with a field and Allen–Feldman sums in our DFT code (103 atoms): 969 s on 16 vCPUs (AMD EPYC)."]}